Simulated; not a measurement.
{"step": "C2H5* → CH3* + CH2*", "face": "CoSi(100)", "about": "Part of a network of reactions for the thermal atomic layer deposition of CoSi on itself. The slab was cut from the crystal at rev-vdW-DF2's lattice (a = 4.419 Å), and is 7.5 Å thick, with its lowest 50% of atoms held and Co and Si outermost. In rev-vdW-DF2 it had the lowest surface energy, by only 1 to 3%, of 29 endings of 6 low-index faces that aren't polar, each in its smallest cell, at chemical potentials midway between those of the film's equilibria with its two neighbouring solids. In rev-vdW-DF2's tests of this slab with Cl, CO and an adatom, a finer k-mesh than the energies' moved an energy of adsorption by up to 0.008 eV (0.5%), a wider cell (where the site was the same) by 0.005 eV (0.3%), and more held layers by 0.01 eV (0.7%), where the percentages are of those energies' mean size. The clean slab has no moment in rev-vdW-DF2, but r²SCAN+rVV10 has a magnetic state that is 20 meV an atom lower, which isn't used.", "method": "Plane-wave PAW DFT in our DFT code. rev-vdW-DF2 made the structures and vibrations, from starts that learned potentials proposed, and r²SCAN+rVV10, optB88-vdW and RPBE are single points on those structures. optB88-vdW is close kin to rev-vdW-DF2, so their agreement shows little, and RPBE has no dispersion, so it binds large fragments too weakly. A star marks what is adsorbed. Each fragment is alone in its cell on a clean face, where a film that grows is crowded and rough. Energies are electronic, with no zero-point energy unless they say so. The slab is Co48Si48, with its lowest 48 atoms held, in a cell of 1.17 nm² by 25 Å, with a dipole correction. Its k-mesh is 2×2 shifted for structures and 3×3 for energies, which are extrapolated from a Gaussian smearing of 0.2 eV. Each energy had a search for lower electronic states. rev-vdW-DF2's also tested for a magnet, and the other methods have spin only where it found one. Wavenumbers are with the slab held still, so by the reduced mass the stretch of a bond to one of its atoms is too low, by up to about half where that atom is much the lighter. Reactants and products are each at their lowest found, and apart, from runs that aren't among those timed here. Atoms count as bonded within 1.22 times the sum of their covalent radii plus 0.1 Å, and hollows of different stacking aren't told apart.", "search": "The learned potential PET-MAD began 18 scans and 40 guesses with the bonds half made, and refined the lowest, which it also tried at 24 other places. Another learned potential climbed from 32 copies of the lowest tops. DFT tried 2 of the lowest paths, and a lower one may exist. Moves between sites and conformers are taken to be faster than the step. One calculator jumped between all these structures, which is the likely cause of any warning on its trajectory's energy.", "known_errors": ["Against 15 barriers of small molecules on Ru, Rh, Ir and NiAl, derived from measurements (three are those of functionals that match molecular beams, one of them RPBE), the mean absolute error was 0.41 eV (46% of the mean size) in rev-vdW-DF2, 0.50 (55%) in r²SCAN+rVV10, 0.35 (39%) in optB88-vdW and 0.16 (18%) in RPBE. On average rev-vdW-DF2 put the 7 from the gas 0.56 eV (77%) too low, the 5 splittings on the surface 0.29 eV (31%) too low and the 3 recombinations 0.28 eV (22%) too high. In rev-vdW-DF2, 29 differences between them of over 0.2 eV (0.87 on average) were 58% off, and 86% had the right sign. So rev-vdW-DF2 missed our pass mark (0.2 eV and 25%, with differences under 50% off and 85% right in sign). RPBE met it. Trends between faces are barely tested. No measured case had a halogen, a precursor or a large ligand, or was on Mo or a silicide.", "A random 162 steps were searched again on PET-MAD alone, about three times as hard and from another seed. In rev-vdW-DF2 its top was over 0.1 eV lower (about 14% of a typical barrier) in 24, and that much higher in 11. Only 10 of the lower ones were converged saddles that lead to the products, and those were at most 0.5 eV lower.", "As a test of the program alone, VASP made r²SCAN+rVV10 single points on the same structures for 1099 steps of smaller fragments without spin. Its barriers differed from our DFT code's by a mean 0.004 eV (0.6% of their mean size), and by at most 0.03."], "outcome": "The top is a saddle that was converged on DFT's forces, with a negative curvature along its mode. DFT relaxations from its two sides gave the structures before and after it. Those could stop at 0.05 eV/Å, so either may be a shelf and no true minimum.", "top_above_the_reactants_eV": {"rev-vdW-DF2": 1.32, "r²SCAN+rVV10": 1.4, "optB88-vdW": 1.33, "RPBE": 1.38, "range": "0.08 eV, 6% of their mean size (0.08 eV without RPBE)"}, "reaction_energy_eV": {"rev-vdW-DF2": 0.26, "r²SCAN+rVV10": 0.21, "optB88-vdW": 0.25, "RPBE": 0.32, "range": "0.11 eV, 42% of their mean size (0.05 eV without RPBE)", "signs": "agree"}, "rates": {"about": "By transition-state theory, at kT/h over the highest in free energy of the top and the two sides, with no tunnelling, diffusion or count of equivalent paths. Where two fragments meet, a constant is per site, and is to be multiplied by both coverages. The adsorbate's atoms vibrate harmonically on a rigid slab, with imaginary modes and those under 50 cm⁻¹ raised to that, which understates the entropy of what is loosely bound.", "°C": [200, 300, 400], "forward": {"rev-vdW-DF2_zero_point_change_to_the_top_eV": -0.05, "rev-vdW-DF2_prefactor_over_the_top_at_300_°C_per_s": "4.0e+12", "log10_rate_constant_per_s": {"rev-vdW-DF2": [-0.9, 1.5, 3.2], "r²SCAN+rVV10": [-1.8, 0.8, 2.6], "optB88-vdW": [-1.0, 1.4, 3.1], "RPBE": [-1.6, 0.9, 2.7], "range": [0.9, 0.7, 0.6], "range_without_RPBE": [0.9, 0.7, 0.6]}}, "backward": {"rev-vdW-DF2_zero_point_change_to_the_top_eV": 0.04, "rev-vdW-DF2_prefactor_over_the_top_at_300_°C_per_s": "8.1e+12", "log10_rate_constant_per_s": {"rev-vdW-DF2": [1.2, 3.3, 4.7], "r²SCAN+rVV10": [-0.2, 2.1, 3.7], "optB88-vdW": [1.1, 3.1, 4.6], "RPBE": [1.2, 3.3, 4.7], "range": [1.4, 1.2, 1.0], "range_without_RPBE": [1.4, 1.2, 1.0]}}}, "in_rev-vdW-DF2": {"apart": {"C2H5*": "C to 1 Si; H to 1 Co", "CH2*": "C to 1 Co and 1 Si", "CH3*": "C to 1 Co and 1 Si; H to 1 Co"}, "along_the_path": {"before": {"eV_against_the_top_on_the_structures_mesh": -0.9, "parting_C1–C4_Å": 1.51, "bonded": "C to 1 Co and 1 Si; C to 1 Co; H to 1 Co"}, "top": {"eV_against_the_top_on_the_structures_mesh": 0.0, "parting_C1–C4_Å": 2.02, "bonded": "C to 1 Co and 1 Si; C to 1 Co"}, "after": {"eV_against_the_top_on_the_structures_mesh": -0.44, "parting_C1–C4_Å": 2.6, "bonded": "C to 1 Co and 1 Si; C to 1 Co"}}, "at_the_top": {"bonds_to_the_slab_Å": {"C1–Si(s)": [1.92], "C1–Co(s)": [2.05], "C4–Co(s)": [2.12]}, "own_bonds_Å": {"C1–H2": 1.09, "C1–H3": 1.1, "C4–H5": 1.1, "C4–H6": 1.1, "C4–H7": 1.09}, "bader_charge_e": -0.74, "bader_charges_e": {"C1": -0.74, "H2": 0.04, "H3": 0.04, "C4": -0.16, "H5": 0.02, "H6": 0.03, "H7": 0.02}, "work_function_eV": {"clean": 4.79, "with_it": 4.49}, "d_band_centre_of_the_bonded_atoms_when_clean_eV": -1.05, "largest_move_of_a_slab_atom_Å": 0.24, "wavenumbers_cm-1": "522i 118 161 239 271 355 499 684 722 832 935 1032 1180 1347 1396 1400 2902 2977 3011 3049 3069", "structure_Å": "C1 0.00 0.00 1.66; H2 0.85 -0.04 2.35; H3 -0.89 -0.42 2.13; C4 -0.13 1.95 2.18; H5 -0.77 1.68 3.02; H6 -0.50 2.91 1.78; H7 0.91 2.07 2.49; Si(s) 0.62 -0.87 0.07; Co(s) -0.40 1.34 0.16"}}, "run_times": ["a search for a fragment's poses with the learned potential PET-MAD (103 atoms): 315 s on 16 vCPUs (AMD EPYC).", "a search for a step's saddles with the learned potential PET-MAD (103 atoms): 2,068 s on 16 vCPUs (AMD EPYC).", "rev-vdW-DF2 search for a saddle and its ends in our DFT code, with the learned potential PET-MAD choosing the steps (103 atoms): 990 s on 16 vCPUs (AMD EPYC).", "rev-vdW-DF2 relaxation of a slab in our DFT code (96 atoms): 26 s on 16 vCPUs (AMD EPYC).", "rev-vdW-DF2 single point on a slab in our DFT code, with a search for lower electronic states, 3 runs (96 to 103 atoms): 18 to 671 s each on 16 vCPUs (AMD EPYC).", "r²SCAN+rVV10 single point on a slab in our DFT code, with a search for lower electronic states, 2 runs (96 to 103 atoms): 173 to 258 s each on 16 vCPUs (AMD EPYC).", "optB88-vdW single point on a slab in our DFT code, with a search for lower electronic states, 2 runs (96 to 103 atoms): 42 to 77 s each on 16 vCPUs (AMD EPYC).", "RPBE single point on a slab in our DFT code, with a search for lower electronic states, 2 runs (96 to 103 atoms): 36 to 92 s each on 16 vCPUs (AMD EPYC, Intel Xeon).", "searches for saddles and their ends with a learned potential, and not DFT (103 atoms): 26 s on one shared H100.", "rev-vdW-DF2 force constants of an adsorbate by finite differences in our DFT code, 2 runs (103 atoms): 472 to 553 s each on 16 vCPUs (AMD EPYC)."]}